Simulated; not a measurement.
{"formula": "Cs4AuSe", "space_group": "I4_1/amd", "property": "optical response and colour of a metal", "method": {"name": "r²SCAN", "program": "dft", "known_error": "In our tests on 21 metals, its reflectance near 633 nm missed the measured one by 4 percentage points in the median, but by 19 to 28 in copper, TiN and AuAl₂, and in an earlier test by 38 in VN."}, "notes": ["The spectrum is that of independent particles, without local fields or spin–orbit coupling. The free electrons' damping isn't calculated, but taken as 0.1 eV. The transitions between bands are smeared by 0.1 eV, and their lifetimes, which would smooth peaks and dips, are left out.", "A reflectance is a flat surface's at normal incidence, and the colour is that of its mirror reflection in daylight. They and ε are means over polarisations. The film is free-standing and has that mean ε, and the sunlight is AM1.5G. The sphere is far smaller than the wavelength, and a value for a range is a mean over photon energy. The dip is the lowest clear local minimum from 390 to 750 nm, and its place is only rough.", "The lowest plasmon is taken as the first energy at which ε₁ rises through zero with an ε₂ under 2, or under 5 if that zero is sharp. The strongest peak of energy loss can lie far higher."], "values": {"unscreened_plasma_energy_of_free_electrons_eV": 1.16, "least_unscreened_plasma_energy_over_polarisations_eV": 0.72, "polarisation_of_plasmon_and_onset": "across c", "lowest_plasmon_eV": 1.15, "interband_onset_eV": null, "width_of_clear_window_above_plasmon_eV": 1.4, "reflectance_percent": {"450 nm": 16, "550 nm": 9, "633 nm": 6, "650 nm": 6}, "permittivity_at_633_nm": {"ε1": 2.7, "ε2": 0.23}, "dip_in_reflectance": {"wavelength_nm": 400, "reflectance_percent": 11}, "interband_ε2": {"0.5 eV": 14, "0.75 eV": 2.5, "1 eV": 1.4, "1.25 eV": 1.4, "1.5 eV": 0.56, "2 eV": 0.21, "3 eV": 1.9, "5 eV": 4.1}, "colour_CIELAB": {"L*": 37, "a*": -4, "b*": -15, "C*": 16}, "sunlight_absorbed_by_an_opaque_piece_percent": 80, "daylight_through_a_10_nm_film_percent": 94, "width_of_hyperbolic_range_eV": 0.0, "absorption_of_a_small_sphere_in_water_um2_per_um3": {"400 to 700 nm": 5.2, "700 to 1350 nm": 9.8}, "mean_interband_ε2_from_800_to_2500_nm": 2.9}, "structure": {"origin_choice": 2, "cell": {"a": 8.587, "c": 16.956}, "sites": [["Cs", "16f", 0.2616, 0, 0], ["Au", "4a", 0, 0.75, 0.125], ["Se", "4b", 0, 0.25, 0.375]], "relaxed_in": "r²SCAN", "starting_structure": "a calculated one from the Alexandria database"}, "ground_state": {"method": "r²SCAN", "program": "dft", "energy_above_hull_meV_per_atom": 36, "magnetic_order": "none"}, "notes_on_the_results": {"notes": ["The free electrons' plasma energy is 1.16 eV (1.3 across c and 0.7 along c). The plasmon is given for light polarised across c, where the crystal conducts best. With the transitions between bands, the lowest plasmon lies at 1.15 eV, where that polarisation's ε₁ rises through zero and ε₂, with the free electrons' part, is 1.0. By axis, the lowest plasmons are: 1.15 eV across c and 1.49 eV along c.", "Up to 8 eV, the mean ε₂ of the transitions between bands has local peaks of 2.4 at 2.8 eV, 3.6 at 3.9 eV, 5.2 at 4.8 eV and 2.1 at 6.9 eV. For light polarised across c, the ε₂ of the transitions between bands is already over 1 at 0.3 eV, the lowest energy that is looked at, so no onset is given. But it falls under 1 higher up. Counting only energies below 5 eV, it stays there longest from 0.79 eV, and that stretch ends at 2.55 eV. It stays under 1 from the plasmon up to 2.55 eV, which is a clear window of 1.40 eV.", "At 633 nm, depending on the polarisation, it reflects 7% across c and 5% along c, a contrast of 2 points.", "Between 0.5 and 5 eV, a small sphere of it in water absorbs with its most prominent peak at 0.84 eV, where its cross-section for each volume is 59 μm² per μm³ and ε is −3.4 + 1.1i for the polarisation that absorbs most. The sphere's plasmon needs ε₁ near −3.5 and a small ε₂.", "From 1.15 eV to 1.49 eV, ε₁ is negative for one polarisation and positive for another, and that is the widest of several such stretches. But to count as hyperbolic it has to be larger in size than ε₂ in both, and no such range is 0.05 eV wide. Within that stretch it comes nearest at 1.40 eV, where ε is 0.99 + 0.64i across c and −0.33 + 1.8i along c."]}, "run_times": {"this_property": ["r²SCAN single point with independent-particle optics (12 atoms, 5×5×5 k-mesh, 231 bands, k·p interpolation between the k-points): 2.2 min on 4 vCPUs (Intel Xeon)."]}}